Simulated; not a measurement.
{"step": "AlH(CH3O)* → Al(CH3O)* + H*", "face": "D0₂₃-ZrAl₃(110)", "about": "Part of a network of reactions for the thermal atomic layer deposition of ZrAl3 on itself. The slab was cut from the crystal at rev-vdW-DF2's lattice (a = 4.007, c = 17.296 Å), and is 8.6 Å thick, with its lowest 57% of atoms held and Al outermost. In rev-vdW-DF2 it had the lowest surface energy of 26 endings of 5 low-index faces that aren't polar, each in its smallest cell, at chemical potentials midway between those of the film's equilibria with its two neighbouring solids. In rev-vdW-DF2's tests of this slab with Cl, CO and an adatom, a finer k-mesh than the energies' moved an energy of adsorption by up to 0.03 eV (1.9%), a wider cell (where the site was the same) by 0.01 eV (0.7%), and more held layers by 0.05 eV (3.6%), where the percentages are of those energies' mean size. The film is taken to be this form of the crystal, though it may grow in another, or be amorphous.", "method": "Plane-wave PAW DFT in our DFT code. rev-vdW-DF2 made the structures and vibrations, from starts that learned potentials proposed, and r²SCAN+rVV10, optB88-vdW and RPBE are single points on those structures. optB88-vdW is close kin to rev-vdW-DF2, so their agreement shows little, and RPBE has no dispersion, so it binds large fragments too weakly. A star marks what is adsorbed. Each fragment is alone in its cell on a clean face, where a film that grows is crowded and rough. Energies are electronic, with no zero-point energy unless they say so. The slab is Al66Zr18, with its lowest 48 atoms held, in a cell of 1.47 nm² by 25 Å, with a dipole correction. Its k-mesh is 2×2 shifted for structures and 3×3 shifted for energies, which are extrapolated from a Gaussian smearing of 0.2 eV. Each energy had a search for lower electronic states. rev-vdW-DF2's also tested for a magnet, and the other methods have spin only where it found one. Wavenumbers are with the slab held still, so by the reduced mass the stretch of a bond to one of its atoms is too low, by up to about half where that atom is much the lighter. Reactants and products are each at their lowest found, and apart, from runs that aren't among those timed here. Atoms count as bonded within 1.22 times the sum of their covalent radii plus 0.1 Å, and hollows of different stacking aren't told apart.", "search": "The learned potential PET-MAD began 18 scans and 40 guesses with the bonds half made, and refined the lowest, which it also tried at 24 other places. Another learned potential climbed from 32 copies of the lowest tops. DFT tried 4 of the lowest paths, and a lower one may exist. Moves between sites and conformers are taken to be faster than the step. One calculator jumped between all these structures, which is the likely cause of any warning on its trajectory's energy.", "known_errors": ["Against 15 barriers of small molecules on Ru, Rh, Ir and NiAl, derived from measurements (three are those of functionals that match molecular beams, one of them RPBE), the mean absolute error was 0.41 eV (46% of the mean size) in rev-vdW-DF2, 0.50 (55%) in r²SCAN+rVV10, 0.35 (39%) in optB88-vdW and 0.16 (18%) in RPBE. On average rev-vdW-DF2 put the 7 from the gas 0.56 eV (77%) too low, the 5 splittings on the surface 0.29 eV (31%) too low and the 3 recombinations 0.28 eV (22%) too high. In rev-vdW-DF2, 29 differences between them of over 0.2 eV (0.87 on average) were 58% off, and 86% had the right sign. So rev-vdW-DF2 missed our pass mark (0.2 eV and 25%, with differences under 50% off and 85% right in sign). RPBE met it. Trends between faces are barely tested. No measured case had a halogen, a precursor or a large ligand, or was on Mo or a silicide.", "In all 26 whole reactions that were checked against tabulated enthalpies (of metal halides, carbonyls and RuO₄), all four methods put the way from the gaseous precursor to the film too far uphill, by a mean 1.6 to 1.9 eV a molecule (47% to 57% of the mean size). Their spread doesn't show this error, and how it's shared among the steps is unknown.", "A random 162 steps were searched again on PET-MAD alone, about three times as hard and from another seed. In rev-vdW-DF2 its top was over 0.1 eV lower (about 14% of a typical barrier) in 24, and that much higher in 11. Only 10 of the lower ones were converged saddles that lead to the products, and those were at most 0.5 eV lower.", "As a test of the program alone, VASP made r²SCAN+rVV10 single points on the same structures for 1099 steps of smaller fragments without spin. Its barriers differed from our DFT code's by a mean 0.004 eV (0.6% of their mean size), and by at most 0.03."], "outcome": "The top is a saddle that was converged on DFT's forces, with a negative curvature along its mode. DFT relaxations from its two sides gave the structures before and after it. Those could stop at 0.05 eV/Å, so either may be a shelf and no true minimum.", "top_above_the_reactants_eV": {"rev-vdW-DF2": 0.61, "r²SCAN+rVV10": 0.69, "optB88-vdW": 0.62, "RPBE": 0.62, "range": "0.08 eV, 13% of their mean size (0.08 eV without RPBE)"}, "reaction_energy_eV": {"rev-vdW-DF2": 0.42, "r²SCAN+rVV10": 0.38, "optB88-vdW": 0.46, "RPBE": 0.43, "range": "0.08 eV, 19% of their mean size (0.08 eV without RPBE)", "signs": "agree"}, "rates": {"about": "By transition-state theory, at kT/h over the highest in free energy of the top and the two sides, with no tunnelling, diffusion or count of equivalent paths. Where two fragments meet, a constant is per site, and is to be multiplied by both coverages. The adsorbate's atoms vibrate harmonically on a rigid slab, with imaginary modes and those under 50 cm⁻¹ raised to that, which understates the entropy of what is loosely bound.", "°C": [200, 300, 400], "forward": {"rev-vdW-DF2_zero_point_change_to_the_top_eV": -0.04, "rev-vdW-DF2_prefactor_over_the_top_at_300_°C_per_s": "4.4e+12", "log10_rate_constant_per_s": {"rev-vdW-DF2": [6.6, 7.7, 8.5], "r²SCAN+rVV10": [5.7, 7.0, 7.8], "optB88-vdW": [6.5, 7.6, 8.4], "RPBE": [6.5, 7.6, 8.4], "range": [0.9, 0.7, 0.7], "range_without_RPBE": [0.9, 0.7, 0.7]}}, "backward": {"rev-vdW-DF2_zero_point_change_to_the_top_eV": -0.03, "rev-vdW-DF2_prefactor_over_the_top_at_300_°C_per_s": "1.0e+13", "log10_rate_constant_per_s": {"rev-vdW-DF2": [11.3, 11.6, 11.9], "r²SCAN+rVV10": [10.0, 10.6, 11.0], "optB88-vdW": [11.6, 11.9, 12.1], "RPBE": [11.3, 11.6, 11.9], "range": [1.6, 1.3, 1.1], "range_without_RPBE": [1.6, 1.3, 1.1]}}}, "in_rev-vdW-DF2": {"apart": {"AlH(CH3O)*": "Al to 4 Al and 1 Zr; O to 1 Al", "Al(CH3O)*": "Al to 4 Al and 1 Zr; O to 1 Al", "H*": "H to 2 Al"}, "along_the_path": {"before": {"eV_against_the_top_on_the_structures_mesh": -0.65, "parting_Al1–H7_Å": 1.6, "bonded": "Al to 4 Al and 1 Zr; O to 1 Al"}, "top": {"eV_against_the_top_on_the_structures_mesh": 0.0, "parting_Al1–H7_Å": 2.63, "bonded": "Al to 3 Al and 1 Zr; O to 1 Al; H to 1 Al"}, "after": {"eV_against_the_top_on_the_structures_mesh": -0.01, "parting_Al1–H7_Å": 3.21, "bonded": "Al to 4 Al and 1 Zr; O to 1 Al; H to 1 Al"}}, "at_the_top": {"bonds_to_the_slab_Å": {"Al1–Al(s)": [2.61, 2.75, 2.95], "Al1–Zr(s)": [2.72], "O6–Al(s)": [1.97], "H7–Al(s)": [1.65]}, "own_bonds_Å": {"C2–H3": 1.1, "C2–H4": 1.1, "C2–H5": 1.1, "Al1–O6": 1.84, "C2–O6": 1.45}, "bader_charge_e": -1.2, "bader_charges_e": {"Al1": 0.48, "C2": 0.45, "H3": 0.02, "H4": 0.03, "H5": 0.02, "O6": -1.47, "H7": -0.72}, "work_function_eV": {"clean": 4.21, "with_it": 3.96}, "d_band_centre_of_the_bonded_atoms_when_clean_eV": 1.24, "largest_move_of_a_slab_atom_Å": 0.23, "wavenumbers_cm-1": "133i 60 73 130 144 197 223 238 309 452 502 980 1128 1148 1417 1436 1444 1552 2926 3002 3026", "structure_Å": "Al1 0.00 0.00 1.11; C2 2.47 -0.14 2.80; H3 2.75 0.91 2.66; H4 3.37 -0.76 2.84; H5 1.90 -0.24 3.73; O6 1.65 -0.59 1.70; H7 -2.52 -0.20 1.82; Zr(s) -0.37 -0.40 -1.56; Al(s) -0.91 2.25 0.14; Al(s) -2.81 0.11 0.22; Al(s) 2.28 -0.92 -0.14"}}, "run_times": ["a search for a fragment's poses with the learned potential PET-MAD (91 atoms): 1,589 s on 16 vCPUs (Intel Xeon).", "a search for a step's saddles with the learned potential PET-MAD (91 atoms): 1,117 s on 16 vCPUs (Intel Xeon).", "rev-vdW-DF2 search for a saddle and its ends in our DFT code, with the learned potential PET-MAD choosing the steps, 2 runs (91 atoms): 385 to 954 s each on 16 vCPUs (AMD EPYC).", "rev-vdW-DF2 relaxation of a slab in our DFT code (84 atoms): 34 s on 16 vCPUs (Intel Xeon).", "rev-vdW-DF2 single point on a slab in our DFT code, with a search for lower electronic states, 3 runs (84 to 91 atoms): 63 to 272 s each on 16 vCPUs (AMD EPYC, Intel Xeon).", "r²SCAN+rVV10 single point on a slab in our DFT code, with a search for lower electronic states, 2 runs (84 to 91 atoms): 99 to 234 s each on 16 vCPUs (AMD EPYC, Intel Xeon).", "optB88-vdW single point on a slab in our DFT code, with a search for lower electronic states, 2 runs (84 to 91 atoms): 52 to 56 s each on 16 vCPUs (AMD EPYC, Intel Xeon).", "RPBE single point on a slab in our DFT code, with a search for lower electronic states, 2 runs (84 to 91 atoms): 31 to 61 s each on 16 vCPUs (AMD EPYC, Intel Xeon).", "searches for saddles and their ends with a learned potential, and not DFT (91 atoms): 31 s on one shared H100.", "rev-vdW-DF2 force constants of an adsorbate by finite differences in our DFT code, 2 runs (91 atoms): 632 to 808 s each on 16 vCPUs (Intel Xeon)."]}